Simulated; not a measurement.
{"formula": "BiPO4", "space_group": "P2_1/m", "property": "point defect", "of": {"defect": "interstitial O"}, "method": {"name": "HSE06 supercell at one k-point, with the atoms held where r²SCAN left them after a search in PBEsol, and corrected for its size", "program": "VASP 6.6.1, with our DFT code for the band gap and the permittivities, and pydefect 0.10.1 for the correction"}, "notes": ["Charges from +2 to −2 were calculated, in a supercell of 48 atoms whose images lie 9.5 Å apart. There, at one mean-value k-point, away from Γ, VASP relaxed 16 defect structures with PBEsol, and then, with r²SCAN, the best at each charge that the defect held. A relaxation stops, often at its first step in the second functional, once it is predicted to gain under 4 meV more in the first or 8 meV in the second, and that gain is counted. One that runs out of steps may have up to 50 meV left. The size correction (after Kumagai and Oba) uses a static permittivity of 9 to 33 by axis.", "Each charge's spin was chosen at a k-point that splits degenerate levels, and in PBEsol unless another came close there, so a higher one may be the true one. Only its likeliest places were calculated, so a lower one may have been missed. Only the nearest neighbours are listed, so longer bonds may be left out.", "In such a compound of Bi, HSE06's gap may be too wide as well as too narrow, and the levels' depths err with it.", "The remaining notes are on the crystal's structure and ground state.", "With spin–orbit coupling a gap in r²SCAN is usually too narrow, so it needn't be nearer the real one than the gap without."], "caution": "Some of these results are doubtful; see the notes after them.", "structure": {"cell": {"a": 4.729, "b": 7.105, "c": 4.883, "beta": 96.7}, "sites": [["Bi", "2e", 0.1627, 0.25, 0.1398], ["P", "2e", 0.6933, 0.25, 0.6259], ["O", "2e", 0.3675, 0.25, 0.605], ["O", "2e", 0.7639, 0.25, 0.324], ["O", "4f", 0.1741, 0.5801, 0.2094]], "relaxed_in": "r²SCAN", "starting_structure": "a calculated one from the Materials Project"}, "values": {"host_band_gap_eV": 5.29, "stable_charges": [1, 0, -2], "further_charges_may_be_stable": true, "transition_levels": [{"charges": "+1/0", "above_valence_band_eV": 0.91, "below_conduction_band_eV": 4.38}, {"charges": "0/-2", "above_valence_band_eV": 2.48, "below_conduction_band_eV": 2.81}]}, "ground_state": {"method": "r²SCAN", "program": "our DFT code", "energy_above_hull_meV_per_atom": 0, "magnetic_order": "none"}, "notes_on_the_results": {"notes": ["VASP then ran HSE06 on five of the defect's structures and on the perfect cell, with the atoms held. Those are the states that were stable in r²SCAN or might become so, and the hybrid hasn't tested any other charge. The valence-band top is the perfect cell's highest level, moved by r²SCAN's step from its k-point to the true top, and the gap of 5.3 eV is HSE06's by our DFT code. These values leave out spin–orbit coupling, which narrows the ground state's gap by 0.65 eV.", "The study in r²SCAN has these doubts. At a charge of +2, but for the move of the valence-band top to HSE06's, holes are bound hardly more deeply than in the perfect crystal, if at all, and may lie on the host. So that charge isn't counted. Whether a charge more positive than +1 is stable isn't known, since that turns on an energy that this method can't give. The hybrid ran only on its structures, so a level beside a charge of +2 isn't settled here either.", "As the Fermi level rises through the gap, the defect's charge goes from +1 to 0, then −2. (+1/0) lies 0.91 eV above the valence-band top and 4.38 eV below the conduction-band bottom. (0/−2) lies 2.48 eV above the valence-band top and 2.81 eV below the conduction-band bottom. It takes more than one electron at once (negative U), and there the charge −1 lies 0.37 eV higher.", "Counting from the valence-band top, the study from r²SCAN's energies, in the same gap, has (+2/+1) at 0.34 eV; (+1/0) at 0.87 eV; (0/−2) at 2.32 eV. Not all of that study's levels are settled.", "At a charge of −2, it has 1 P at 1.64 Å and 1 Bi at 2.31 Å, and one O atom has moved 0.8 Å away from it. At a charge of 0, it has 1 O at 1.48 Å and 1 P at 1.59 Å. At a charge of +1, with one unpaired electron and 59% of the atoms' spin on one O, it has 1 O at 1.36 Å.", "At a charge of +1, HSE06 leaves a force of 1.1 eV/Å, net of any in the perfect cell, on an atom, so that state might gain up to some tenths of an eV by relaxing.", "The remaining notes are on the crystal's structure and ground state.", "The crystal's relaxation moved far from the starting structure.", "Without spin–orbit coupling, a wide gap in r²SCAN of an oxide of Bi is typically within about 10% of the measured edge of absorption."], "on_the_method": {"known_error": "This sort of defect wasn't checked systematically, but donors' levels deeper than 0.1 eV were 0.3 eV from measured ones on average, and anion vacancies' 0.5 eV."}}, "run_times": {"this_property": ["Our DFT code, r²SCAN single point (12 atoms, 60 k-points): 10 s on 4 vCPUs (Intel Xeon).", "Our DFT code, HSE06 single point with band energies (12 atoms, 45 k-points, bands at 8 k-points): 61 s on 16 vCPUs (AMD EPYC).", "Our DFT code, r²SCAN single point with band energies (12 atoms, 108 k-points, bands at 4 k-points): 9 s on 4 vCPUs (AMD EPYC).", "Our DFT code, r²SCAN DFPT Γ-point phonons, permittivity and Born charges with their ground state (12 atoms, 60 k-points, further k-points of its own for the field's response): 26 s on 16 vCPUs (AMD EPYC).", "pydefect, finite-size charge corrections, 19 runs: 2 to 4 s each on 4 vCPUs (AMD EPYC), summing to 41 s.", "Its runs, timed or not, include those on the perfect crystal, and the semilocal search for the defect's structures."]}}